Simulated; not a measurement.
{"formula": "Al2WO6", "space_group": "P4_2/mnm", "property": "Seebeck coefficient against doping and temperature", "of": {"carriers": "holes"}, "method": {"name": "Boltzmann equation at a constant relaxation time, on HSE06's bands with spin–orbit coupling, as our own script fitted them to its levels and r²SCAN's", "program": "The DFT code and BoltzTraP2 26.3.1", "known_error": "In our only tests with gaps over 1 eV in r²SCAN, on three oxides and TiCoSb, whose gaps reach 2.2 eV, it fell short of all 14 measured coefficients, typically by a third. Our checks add no k-points between the lines that a note describes, so a value can occasionally be off by several times what they show, above all where many bands cross near an edge, as in a supercell."}, "notes": ["Each mass is that of one parabolic band with as many holes and the same conductivity or Seebeck coefficient.", "The values without an axis are for grains of all orientations side by side.", "While one sign of carrier conducts, the coefficient depends on how the relaxation time changes with energy, and not on its length. The second set of values has scattering in proportion to the density of states, which in doped crystals missed measurements by more, nearly always falling short, and sometimes had the wrong sign.", "The highest power factor is sought among the dopings of 10¹⁷ to 10²¹ per cm³ that give the coefficient the carriers' own sign, and leave the Fermi level within 0.5 eV of the gap.", "Doping only moves the Fermi level in the static crystal's bands, which is crude at 10²¹ per cm³. Phonon drag and polarons are left out, and whether the crystal can be so doped or so heated isn't calculated.", "The remaining notes are on the crystal's structure and ground state.", "The gap in r²SCAN is typically 20 to 30% too narrow, by our tests."], "structure": {"cell": {"a": 4.486, "c": 8.604}, "sites": [["Al", "4e", 0, 0, 0.3359], ["W", "2a", 0, 0, 0], ["O", "4f", 0.3048, 0.3048, 0], ["O", "8j", 0.3017, 0.3017, 0.3338]], "relaxed_in": "r²SCAN", "starting_structure": "a calculated one from the Alexandria database"}, "values": {"net_doping_per_cm3": [1e+18, 1e+19, 1e+20, 1e+21], "seebeck_coefficient_microvolt_per_K": {"300 K": [557, 359, 173, 49], "600 K": [646, 448, 254, 92], "900 K": [699, 500, 304, 129]}, "seebeck_coefficient_with_scattering_by_density_of_states_microvolt_per_K": {"300 K": [513, 316, 135, 28], "600 K": [599, 401, 209, 55], "900 K": [647, 449, 254, 82]}, "seebeck_coefficient_by_axis_microvolt_per_K": {"a": {"300 K": [556, 359, 173, 49], "600 K": [646, 448, 254, 92], "900 K": [698, 500, 304, 129]}, "c": {"300 K": [null, null, 174, null], "600 K": [647, 449, 255, 91], "900 K": [699, 501, 305, 128]}}, "conductivity_over_relaxation_time_1e18_per_ohm_m_s": {"300 K": [0.017, 0.17, 1.7, 16], "600 K": [0.017, 0.17, 1.7, 16], "900 K": [0.016, 0.16, 1.6, 15]}, "conductivity_over_relaxation_time_by_axis_1e18_per_ohm_m_s": {"a": {"300 K": [0.019, 0.19, 1.9, 18], "600 K": [0.019, 0.19, 1.9, 17], "900 K": [0.018, 0.18, 1.8, 17]}, "c": {"300 K": [null, null, 1.3, 13], "600 K": [0.013, 0.13, 1.3, 12], "900 K": [0.012, 0.12, 1.2, 11]}}, "fermi_level_below_the_valence_band_top_eV": {"300 K": [-0.1, -0.04, 0.03, 0.21], "600 K": [-0.26, -0.14, -0.01, 0.2], "900 K": [-0.44, -0.26, -0.07, 0.18]}, "conductivity_mass_in_electron_masses": {"300 K": [1.6, 1.6, 1.6, 1.8], "600 K": [1.7, 1.7, 1.7, 1.8], "900 K": [1.7, 1.8, 1.8, 1.9]}, "seebeck_mass_in_electron_masses": {"300 K": [1.6, 1.6, 1.6, 1.6], "600 K": [1.6, 1.6, 1.6, 1.6], "900 K": [1.6, 1.6, 1.6, 1.6]}, "highest_power_factor_over_relaxation_time_1e10_W_per_m_K2_s": {"300 K": 5.4, "600 K": 14, "900 K": 25}, "doping_at_that_power_factor_per_cm3": {"300 K": 2e+20, "600 K": 4e+20, "900 K": 8e+20}, "seebeck_coefficient_at_that_power_factor_microvolt_per_K": {"300 K": 135, "600 K": 141, "900 K": 144}, "gap_of_these_bands_eV": 3.04}, "ground_state": {"method": "r²SCAN", "program": "dft", "energy_above_hull_meV_per_atom": 13, "magnetic_order": "none"}, "notes_on_the_results": {"notes": ["The bands are r²SCAN's, corrected by a fit to HSE06's own levels at 40 k-points. Near the edges the fit misses a point that is left out of it by about 1 meV, on average.", "The bands have a gap of 3.04 eV, against a gap of 2.00 eV in r²SCAN with spin–orbit coupling.", "Within 0.3 eV of their top, the valence bands have maxima at Γ (one valley).", "The sums count the calculated bands' states within 1.2 eV of the band edges, with BoltzTraP2's limit on the Fermi function's argument (fd._FD_XMAX) set to 60. For the second set, our script finds the mean squared velocity at each energy in bins of 0.005 meV, on up to eight randomly shifted k-meshes.", "BoltzTraP2 interpolated the bands from 246 k-points that symmetry leaves distinct, and misses further points near the edges by about 1 meV. The crystal's lattice planes lie up to 8.6 Å apart, so each k-point near a band edge was put on a line of 12 across the zone, at right angles to those planes. As a check, the sums were repeated with lines of half as many, and with a Fourier series that is smoother from one line to the next, each time with other random shifts. That changes the given tables of Seebeck coefficients and conductivities by 5% or less, with a coefficient's size taken as at least 86 μV/K and at most 500. Any that it changes by over 5%, or doesn't give, is null, as is an axis's coefficient wherever its conductivity is. So is any mass or power factor that rests on one, or itself changes by over 10%, or whose best doping isn't settled."]}, "run_times": {"this_property": ["r²SCAN+SOC single point with band energies, 6 runs (18 atoms, 75 k-points): from 9 s (bands at 10 k-points) to 44 s (bands at 82 k-points) on 16 vCPUs, summing to 2.2 min.", "Gaussian-process model of a hybrid's correction to the bands, 3 runs: 2 s each on 4 vCPUs (AMD EPYC), summing to 6 s.", "HSE06+SOC single point with band energies, 2 runs (18 atoms, 32 k-points, light settings): 1.9 min (bands at 12 k-points) and 2.5 min (bands at 18 k-points) on 16 vCPUs (AMD EPYC).", "BoltzTraP2, band interpolation and Boltzmann transport, 3 runs (18 atoms, 10 bands): from 18 s (169 irreducible k-points) to 20 s (246 irreducible k-points) on 4 vCPUs (AMD EPYC), summing to 56 s.", "BoltzTraP2, band interpolation and search for valleys (18 atoms, 10 bands, 87 irreducible k-points): 3 s on 4 vCPUs (AMD EPYC).", "Together these used 1.8 vCPU-hours."]}}